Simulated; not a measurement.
{"formula": "Sc4Ga3Si", "space_group": "Pmm2", "property": "magnetic ground state among collinear orders", "method": {"name": "r²SCAN", "program": "dft", "known_error": "On metals with no moment on V to Ni or in an f shell in our tests, it told rightly whether a magnet has a net moment or is an antiferromagnet in 4 of 7, gave moments to 7 of 18 that have no magnetic order, and made weak magnets' moments several times too large. Its competing phases and elements may have used any of our builds. Put on one zero, their energies agreed within 0.13 meV per atom in nine of ten, but about one magnetic run in fifty ended in another state."}, "notes": ["The moments are spins alone, and a site's is that within a sphere whose radius is about 0.4 of its atom's shortest bond.", "A label such as Sc1 counts that element's sites, in the structure's order.", "The polarisation is averaged over about 0.1 eV."], "caution": "Some of these results are doubtful; see the notes after them.", "structure": {"cell": {"a": 3.806, "b": 4.046, "c": 10.106}, "sites": [["Sc", "1a", 0, 0, 0], ["Sc", "1b", 0, 0.5, 0.5001], ["Sc", "1c", 0.5, 0, 0.2733], ["Sc", "1d", 0.5, 0.5, 0.7797], ["Ga", "1a", 0, 0, 0.72], ["Ga", "1b", 0, 0.5, 0.2177], ["Ga", "1c", 0.5, 0, 0.5565], ["Si", "1d", 0.5, 0.5, 0.0587]], "relaxed_in": "r²SCAN", "starting_structure": "a calculated one from the Alexandria database"}, "values": {"magnetic_order": "ferromagnetic", "kind_of_order_is_decided_in_this_method": false, "net_moment_μB_per_formula_unit": 0.53, "magnetisation_T": 0.04, "site_moments_μB": {"Sc1": 0.07, "Sc2": 0.06, "Sc3": 0.07, "Sc4": 0.06}, "spin_polarisation_at_fermi_level_percent": 0, "list_of_orders": [{"order": "parallel spins", "energy_meV_per_magnetic_atom": -0.5}, {"order": "no moments", "energy_meV_per_magnetic_atom": 0}]}, "ground_state": {"method": "r²SCAN", "program": "dft", "energy_above_hull_meV_per_atom": 4}, "notes_on_the_results": {"notes": ["By their coarse meshes of k-points, the list's energies can be several meV off.", "The magnetic order is undecided, since the lowest states are too close to rank with confidence. One of them has no moments, and the values are for another. DFT often gives a metal weak moments that the real one lacks, so this one's may not be real.", "This is the lowest state found from eight collinear starts. The list's distances and energies, per Sc, are from rougher runs with fewer k-points, on the structure relaxed from parallel spins. With the two compared states relaxed and with the full k-points, the best other state lies 0.9 meV per Sc higher."]}}